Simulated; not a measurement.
{"case": "P in place of Si at the interface of TiN(111) on 4H-SiC(0001)", "method": "The results below are calculated by density functional theory, and not measured. Each follows the name of its functional. The learned potential PET-MAD relaxed 61 starting structures. From its lowest and displacements of the best, r²SCAN in our DFT code (PAW, 500 eV, Gaussian smearing of 0.1 eV) relaxed 13 to 0.02 eV/Å on a shifted 4×4 k-mesh, and gave the listed sites' values on 8×8. The slab has a dipole correction. Its two ends are held, at the distance that PET-MAD's relaxation or else the clean cell gave, unless r²SCAN's stress across it was over 0.3 GPa and so reset that. HSE06, also in our DFT code, ran on the whole cell at r²SCAN's structures. Its value is its difference from r²SCAN on 5×5, added to r²SCAN's. Taking that on 4×4 instead moves the energies and shifts that are given by up to 0.01 eV. For 3 of HSE06's sites our DFT code warned that a state with a gap or unpaired electrons might lie lower, which wasn't pursued. Band edges are the bulk crystal's in the same functional, placed in the cell by the potential at its atoms. For the lower density, only each region's lowest site, and any undistorted rival of a distorted one, were relaxed again by r²SCAN in a wider cell, with spin where they had it and values on 3×3. The meshes leave a change of under about 0.03 eV between the densities unresolved. A site has spin only where a moment is given. Nothing has spin–orbit coupling.", "check_against_measurements": "Too few measurements were found to check this method on compounds: r²SCAN missed 5 measured shifts of the barrier, all but one by hydrogen at an unknown density, by 0.06 eV (root mean square), against 0.14 eV for guessing no change. At contacts on Si and Ge the same method failed its checks of both segregation energies and shifts. No measurement tested a segregation or partition energy at a contact on a compound, which site is lowest, the barriers themselves, or any value in HSE06 or at the lower density.", "numerical_checks": "In 24 cases at contacts, r²SCAN single points in VASP came within 0.08 eV of our DFT code's for one segregation energy each and any shift, and a finer k-mesh moved those by up to 0.04 eV. A longer search found no lower site for that energy but for a form of Se in Si that only a dense sheet can take. A slab thinner by a fifth moved four dopants' energies at one contact by up to 0.07 eV from the semiconductor's interior and 0.13 eV from the metal's.", "limits": "This is one ordered interface at 0 K, with one dopant atom in each cell. It has no steps, dislocations, vacancies, clusters or second phases, which can dominate a real sample, and nothing tests whether so much of the dopant would dissolve.", "interface": "Calculated figures here are r²SCAN's, unless another method is named. TiN (rock salt, space group Fm-3m, with a = 4.23 Å before straining) is laid with its (111) face on 4H-SiC(0001), and its [−1 0 1] direction along the semiconductor's [1 1 −2 0]. The semiconductor has r²SCAN's own lattice, and the contact is strained to fit it, by +2.8% both along that direction and across it. That leaves it under a mean tension of 10.3 GPa, which a relaxed film lacks. That stress lowers a dopant's energy inside the contact by about 0.32 eV for each 5 Å³ that it adds, and does the opposite for one that shrinks the crystal. This orientation was picked because it fits a small cell, and needn't be the one in which a real film grows. The 4H-SiC ends in a plane of 4 Si. The next plane has 4 N, and the one over it 4 Ti. The bonds from the semiconductor to the contact, up to 1.2 times the sum of the covalent radii, are 4 Si–N of 1.74 Å. The slab has 23 Å of the semiconductor under 17 Å of the contact. The contact's far face is held on the strained crystal's sites, and is bare. Hydrogen closes every bond of the semiconductor's far face. A thick or doped crystal would screen the semiconductor's polarisation, but this slab doesn't, so an electron's energy falls by 0.025 eV for each Å of depth. The learned potential PET-MAD searched over where the contact begins and how the two lie, and r²SCAN relaxed 4 of its lowest structures. The lowest of those was taken, with chemical potentials in the middle of their range. Short anneals with that potential then found no lower arrangement of the same atoms. The search may have missed a lower structure, and kept only abrupt ones, so any mixing or further reaction of the two crystals is left out. The structure wasn't compared with a measured one.", "definitions": "The segregation energy is that of the cell with P on the lowest site found at the interface, less that with it on the lowest found in one side's interior, both in place of Si. It is negative where the dopant prefers the interface, which reaches from about 3.6 Å under the boundary to 3.8 Å over it. The boundary is the height at which 4H-SiC, below, meets TiN. The energies in sites count from that lowest site at the interface. Every cell is neutral and has one dopant, so in an interior too the dopants form a sheet. Its carriers can pass to the other side, 1 to 2 nm away, so that reference isn't a bulk crystal's at a set Fermi level. The shift is the doped cell's barrier for electrons less the clean cell's, from the electrostatic potential at the deep atoms of each side, so that it includes any band bending in the first 1 to 2 nm. The barrier for holes changes by as much the other way. A barrier lies between the Fermi level and a band edge of bulk 4H-SiC, and is negative where the Fermi level is in that band. It wasn't tried in place of C, N or Ti or as an interstitial, where it may lie lower.", "warnings": ["Inside 4H-SiC the dopant trades some charge with TiN, which lowers that reference by an amount that depends on its depth and density.", "Some of these results are doubtful; see the notes after them."], "dopant_density_in_1e14_per_cm2": 3.05, "segregation_energy_eV": {"from the interior of 4H-SiC": {"r2SCAN": -1.1, "HSE06": -1.13}}, "electron_barrier_shift_eV": {"r2SCAN": -1.28, "HSE06": -1.34}, "lowest_site_at_the_interface": {"relaxed_in": "r2SCAN", "place": "the first atomic layer of 4H-SiC", "sort": "in place of Si", "height_over_the_boundary_A": -0.8, "neighbours": "1 N at 1.62 Å and 3 C at 1.85 Å", "replaces_atom": 60}, "barriers_eV": {"r2SCAN": {"clean": {"for electrons": 1.69, "for holes": 0.91}, "doped": {"for electrons": 0.41, "for holes": 2.19}}, "HSE06": {"clean": {"for electrons": 1.76, "for holes": 1.37}, "doped": {"for electrons": 0.42, "for holes": 2.71}}}, "at_a_lower_density_in_r2SCAN": {"dopant_density_in_1e14_per_cm2": 0.76, "segregation_energy_eV": {"from the interior of 4H-SiC": -0.85}, "electron_barrier_shift_eV": -0.31, "neighbours_at_the_interface": "1 N at 1.64 Å and 3 C at 1.82 to 1.83 Å"}, "sites": [{"relaxed_in": "r2SCAN", "place": "the interior of 4H-SiC", "sort": "in place of Si", "height_over_the_boundary_A": -13.4, "neighbours": "4 C at 1.81 to 1.85 Å", "replaces_atom": 38, "counts_as_the_interface": false, "energy_eV": {"r2SCAN": 1.16}, "raises_the_upper_ends_levels_against_the_lowers_by_eV": {"r2SCAN": 1.37}}, {"relaxed_in": "r2SCAN", "place": "the interior of 4H-SiC", "sort": "in place of Si", "height_over_the_boundary_A": -10.9, "neighbours": "4 C at 1.82 to 1.84 Å", "replaces_atom": 40, "counts_as_the_interface": false, "energy_eV": {"r2SCAN": 1.1, "HSE06": 1.13}, "raises_the_upper_ends_levels_against_the_lowers_by_eV": {"r2SCAN": 1.39}}, {"relaxed_in": "r2SCAN", "place": "the fifth atomic layer of 4H-SiC", "sort": "in place of Si", "height_over_the_boundary_A": -5.9, "neighbours": "4 C at 1.81 to 1.85 Å", "replaces_atom": 56, "counts_as_the_interface": false, "energy_eV": {"r2SCAN": 0.84}, "raises_the_upper_ends_levels_against_the_lowers_by_eV": {"r2SCAN": 1.34}}, {"relaxed_in": "r2SCAN", "place": "the third atomic layer of 4H-SiC", "sort": "in place of Si", "height_over_the_boundary_A": -3.4, "neighbours": "4 C at 1.79 to 1.85 Å", "replaces_atom": 58, "counts_as_the_interface": true, "energy_eV": {"r2SCAN": 0.5, "HSE06": 0.53}, "electron_barrier_shift_eV": {"r2SCAN": -1.41, "HSE06": -1.46}}, {"relaxed_in": "r2SCAN", "place": "the first atomic layer of 4H-SiC", "sort": "in place of Si", "height_over_the_boundary_A": -0.8, "neighbours": "1 N at 1.62 Å and 3 C at 1.85 Å", "replaces_atom": 60, "counts_as_the_interface": true, "energy_eV": {"r2SCAN": 0.0, "HSE06": 0.0}, "electron_barrier_shift_eV": {"r2SCAN": -1.28, "HSE06": -1.34}}], "change_in_an_electrons_potential_energy": {"about": "In r²SCAN, with the dopant on that lowest site: the median over the other atoms in slices of 4 Å, against the deep atoms of 4H-SiC.", "height_over_the_boundary_A": [-24, -22, -18, -15, -10, -5, -2, 2, 6, 10, 14, 17], "eV": [0.0, 0.0, 0.0, 0.0, -0.01, 0.01, -0.02, 1.17, 1.26, 1.28, 1.27, 1.27]}, "structures": {"about": "Cartesian positions in Å, both relaxed in r²SCAN. The doped one has the lowest site at the interface, and began from PET-MAD's relaxed structure. Atoms count from 1.", "cell": [[6.1552, 0.0, 0.0], [-3.0776, 5.3306, 0.0], [0.0, 0.0, 55.9208]], "boundary_z": 31.73, "held_atoms": [1, 2, 9, 10, 17, 18, 25, 26, 33, 34, 35, 36, 122, 123, 129, 130, 136, 137, 143, 144], "clean": ["C 6.137 0.005 7.600", "Si 1.521 4.447 8.190", "C 1.520 4.447 10.075", "Si -0.019 3.559 10.710", "C -0.019 3.559 12.601", "Si 1.519 4.447 13.229", "C 1.519 4.448 15.113", "Si 6.135 0.005 15.748", "C 4.598 2.671 7.600", "Si 3.059 1.782 8.190", "C 3.059 1.782 10.075", "Si 1.520 0.894 10.710", "C 1.520 0.894 12.601", "Si 3.058 1.782 13.229", "C 3.058 1.782 15.113", "Si 4.596 2.671 15.748", "C 3.059 0.005 7.600", "Si -1.557 4.447 8.190", "C -1.557 4.447 10.075", "Si 3.059 3.559 10.710", "C 3.058 3.559 12.601", "Si -1.558 4.447 13.229", "C -1.559 4.448 15.113", "Si 3.058 0.005 15.748", "C 1.521 2.671 7.600", "Si -0.018 1.782 8.190", "C -0.019 1.782 10.075", "Si 4.598 0.894 10.710", "C 4.597 0.894 12.601", "Si -0.019 1.782 13.229", "C -0.020 1.782 15.113", "Si 1.519 2.671 15.748", "H 6.137 0.005 6.500", "H 4.598 2.671 6.500", "H 3.059 0.005 6.500", "H 1.521 2.671 6.500", "C 6.135 0.006 17.639", "Si 1.518 4.448 18.267", "C 1.518 4.448 20.151", "Si -0.021 3.559 20.786", "C 4.596 2.671 17.639", "Si 3.057 1.782 18.267", "C 3.057 1.782 20.151", "Si 1.518 0.894 20.786", "C 3.057 0.006 17.639", "Si -1.559 4.448 18.267", "C -1.560 4.448 20.151", "Si 3.056 3.559 20.786", "C 1.518 2.671 17.639", "Si -0.021 1.782 18.267", "C -0.021 1.782 20.151", "Si 4.595 0.894 20.786", "C -0.022 3.559 22.677", "Si 1.517 4.448 23.305", "C 1.517 4.448 25.190", "Si 6.133 0.006 25.824", "C 6.132 0.006 27.715", "Si 1.516 4.448 28.343", "C 1.515 4.448 30.231", "Si -0.024 3.560 30.852", "C 4.595 0.894 22.677", "Si -0.022 1.782 23.305", "C -0.022 1.782 25.190", "Si 1.516 2.671 25.824", "C 1.516 2.671 27.715", "Si -0.023 1.782 28.343", "C -0.024 1.783 30.231", "Si 4.592 0.894 30.852", "N 1.515 0.894 32.596", "Ti 4.602 2.665 33.659", "N -0.021 1.781 34.875", "Ti 3.051 3.561 36.077", "N 4.598 2.668 37.286", "N 3.054 3.559 32.596", "Ti 3.063 0.000 33.658", "N 1.518 4.446 34.875", "Ti 1.512 0.896 36.078", "N 3.059 0.002 37.286", "C 3.056 3.559 22.677", "Si -1.561 4.448 23.305", "C -1.561 4.448 25.190", "Si 3.055 0.006 25.824", "C 3.055 0.006 27.715", "Si -1.562 4.448 28.343", "C -1.563 4.448 30.231", "Si 3.054 3.560 30.852", "C 1.517 0.894 22.677", "Si 3.056 1.782 23.305", "C 3.055 1.782 25.190", "Si 4.594 2.671 25.824", "C 4.593 2.671 27.715", "Si 3.055 1.782 28.343", "C 3.054 1.783 30.231", "Si 1.515 0.894 30.852", "N 4.593 0.894 32.596", "Ti 1.524 2.666 33.659", "N 3.057 1.781 34.875", "Ti -0.027 3.561 36.078", "N 1.520 2.668 37.286", "N -0.023 3.559 32.596", "Ti 6.141 0.000 33.659", "N -1.560 4.446 34.875", "Ti 4.589 0.895 36.077", "N 6.136 0.002 37.286", "Ti 3.063 1.777 38.473", "N 4.599 0.890 39.678", "Ti 1.517 2.669 40.882", "Ti 1.524 4.442 38.473", "N 3.060 3.555 39.678", "Ti 3.056 0.003 40.882", "Ti -0.015 1.777 38.473", "N 1.521 0.890 39.678", "Ti 4.595 2.669 40.882", "Ti -1.554 4.442 38.473", "N -0.017 3.555 39.678", "Ti 6.134 0.003 40.882", "N 3.059 1.778 42.073", "Ti -0.010 3.550 43.275", "N 1.521 2.666 44.483", "Ti -1.568 4.449 45.692", "N -0.014 3.552 46.840", "Ti 3.063 5.329 48.221", "N -1.553 4.441 49.421", "N 1.521 4.444 42.073", "Ti 1.529 0.885 43.275", "N 3.060 0.001 44.483", "Ti -0.029 1.784 45.692", "N 1.525 0.887 46.840", "Ti 4.602 2.664 48.221", "N -0.014 1.775 49.421", "N -0.018 1.778 42.073", "Ti 3.068 3.550 43.275", "N 4.599 2.666 44.483", "Ti 1.510 4.449 45.692", "N 3.064 3.552 46.840", "Ti -0.015 5.329 48.221", "N 1.524 4.441 49.421", "N -1.557 4.444 42.073", "Ti 4.607 0.885 43.275", "N 6.138 0.001 44.483", "Ti 3.049 1.784 45.692", "N 4.603 0.887 46.840", "Ti 1.524 2.664 48.221", "N 3.063 1.775 49.421"], "doped": ["C 6.137 0.005 7.608", "Si 1.521 4.447 8.198", "C 1.520 4.447 10.083", "Si -0.018 3.559 10.719", "C -0.019 3.558 12.610", "Si 1.520 4.447 13.238", "C 1.520 4.447 15.123", "Si 6.136 0.005 15.758", "C 4.598 2.671 7.608", "Si 3.059 1.782 8.198", "C 3.059 1.782 10.083", "Si 1.520 0.893 10.719", "C 1.520 0.893 12.610", "Si 3.059 1.782 13.238", "C 3.058 1.781 15.123", "Si 4.597 2.670 15.758", "C 3.059 0.005 7.608", "Si -1.557 4.447 8.198", "C -1.557 4.447 10.083", "Si 3.059 3.559 10.719", "C 3.059 3.558 12.610", "Si -1.558 4.447 13.238", "C -1.558 4.447 15.123", "Si 3.058 0.005 15.758", "C 1.521 2.671 7.608", "Si -0.018 1.782 8.198", "C -0.018 1.782 10.083", "Si 4.598 0.893 10.719", "C 4.598 0.893 12.610", "Si -0.019 1.782 13.238", "C -0.019 1.781 15.123", "Si 1.520 2.670 15.758", "H 6.137 0.005 6.508", "H 4.598 2.671 6.508", "H 3.059 0.005 6.508", "H 1.521 2.671 6.508", "C 6.136 0.004 17.650", "Si 1.519 4.446 18.278", "C 1.519 4.446 20.163", "Si -0.020 3.558 20.799", "C 4.597 2.670 17.650", "Si 3.058 1.781 18.278", "C 3.058 1.781 20.163", "Si 1.519 0.893 20.797", "C 3.058 0.004 17.650", "Si -1.558 4.446 18.278", "C -1.559 4.446 20.163", "Si 3.058 3.558 20.797", "C 1.519 2.670 17.650", "Si -0.020 1.781 18.278", "C -0.020 1.781 20.163", "Si 4.597 0.893 20.797", "C -0.020 3.558 22.692", "Si 1.520 4.447 23.317", "C 1.520 4.447 25.203", "Si 6.134 0.004 25.844", "C 6.133 0.004 27.753", "Si 1.507 4.440 28.352", "C 1.478 4.424 30.247", "P -0.023 3.557 30.893", "C 4.596 0.892 22.688", "Si -0.020 1.779 23.317", "C -0.021 1.779 25.203", "Si 1.518 2.669 25.833", "C 1.518 2.669 27.719", "Si -0.022 1.793 28.352", "C -0.022 1.825 30.247", "Si 4.573 0.904 30.908", "N 1.517 0.891 32.602", "Ti 4.583 2.655 33.698", "N -0.019 1.782 34.877", "Ti 3.055 3.557 36.067", "N 4.601 2.665 37.289", "N 3.056 3.556 32.602", "Ti 3.062 0.019 33.698", "N 1.516 4.442 34.877", "Ti 1.516 0.892 36.067", "N 3.061 -0.001 37.289", "C 3.057 3.558 22.688", "Si -1.561 4.447 23.317", "C -1.561 4.447 25.203", "Si 3.056 0.005 25.833", "C 3.056 0.005 27.719", "Si -1.550 4.440 28.352", "C -1.523 4.424 30.247", "Si 3.055 3.534 30.908", "C 1.518 0.892 22.688", "Si 3.057 1.781 23.314", "C 3.057 1.781 25.198", "Si 4.595 2.669 25.833", "C 4.594 2.669 27.719", "Si 3.056 1.781 28.359", "C 3.055 1.781 30.229", "Si 1.537 0.904 30.908", "N 4.594 0.892 32.602", "Ti 1.540 2.655 33.697", "N 3.058 1.778 34.881", "Ti -0.023 3.557 36.072", "N 1.520 2.666 37.289", "N -0.021 3.557 32.508", "Ti 6.139 0.000 33.703", "N -1.555 4.442 34.876", "Ti 4.593 0.892 36.069", "N 6.138 0.000 37.290", "Ti 3.063 1.775 38.477", "N 4.599 0.888 39.679", "Ti 1.520 2.666 40.882", "Ti 1.523 4.441 38.484", "N 3.061 3.553 39.679", "Ti 3.059 0.000 40.881", "Ti -0.016 1.776 38.484", "N 1.522 0.888 39.679", "Ti 4.598 2.666 40.881", "Ti -1.555 4.441 38.484", "N -0.017 3.553 39.679", "Ti 6.137 0.000 40.884", "N 3.059 1.777 42.075", "Ti -0.011 3.550 43.279", "N 1.522 2.665 44.484", "Ti -1.569 4.449 45.694", "N -0.015 3.551 46.841", "Ti 3.063 5.329 48.221", "N -1.553 4.441 49.421", "N 1.520 4.442 42.075", "Ti 1.527 0.885 43.278", "N 3.060 -0.001 44.484", "Ti -0.031 1.783 45.693", "N 1.523 0.885 46.841", "Ti 4.602 2.664 48.221", "N -0.014 1.775 49.421", "N -0.019 1.778 42.075", "Ti 3.066 3.550 43.278", "N 4.599 2.665 44.484", "Ti 1.509 4.449 45.693", "N 3.063 3.552 46.841", "Ti -0.015 5.329 48.221", "N 1.524 4.441 49.421", "N -1.557 4.442 42.076", "Ti 4.605 0.885 43.276", "N 6.137 0.000 44.485", "Ti 3.047 1.783 45.691", "N 4.602 0.886 46.841", "Ti 1.524 2.664 48.221", "N 3.063 1.775 49.421"]}, "notes_on_the_results": {"warnings": ["The built-in field brings a band edge of 4H-SiC to r²SCAN's Fermi level deep in the doped slab, where carriers limit the shift.", "The clean cell has a built-in field, so its band edges are followed to the boundary, and in r²SCAN its barriers change by 0.02 eV for each Å by which that is placed differently.", "In r²SCAN a site about halfway to the interior of 4H-SiC differs from the like site there by −0.26 eV, so that reference depends on its depth or its neighbours.", "In r²SCAN the segregation energy from 4H-SiC changes by +0.25 eV at the lower density, so the main value isn't a lone dopant's."]}, "run_times": ["r²SCAN relaxation in our DFT code, 14 runs (144 atoms): 190 to 521 s each on 16 vCPUs (AMD EPYC).", "search of the dopant's sites with the learned potential PET-MAD (144 atoms): 217 s on 16 vCPUs (AMD EPYC).", "r²SCAN single point in our DFT code, 18 runs (144 atoms): 102 to 534 s each on 16 vCPUs (AMD EPYC).", "HSE06 single point in our DFT code, 8 runs (144 atoms): 299 to 534 s each on 32 vCPUs (AMD EPYC).", "r²SCAN relaxation in our DFT code, 3 runs (576 atoms): 274 to 907 s each on 32 vCPUs (AMD EPYC).", "r²SCAN single point in our DFT code, 3 runs (576 atoms): 286 to 1,005 s each on 32 vCPUs (AMD EPYC).", "r²SCAN band edges of a bulk crystal in our DFT code, 2 runs (8 atoms): 7 s each on 16 vCPUs (AMD EPYC).", "HSE06 band edges of a bulk crystal in our DFT code (8 atoms): 13 s on 16 vCPUs (AMD EPYC)."]}